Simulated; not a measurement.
{"formula": "TeO2", "space_group": "Pbca", "property": "band gap", "method": {"name": "HSE06, without phonons or spin–orbit coupling, but for the values that name the coupling", "program": "dft", "known_error": "In our tests on 150 semiconductors to which it gave 1 to 4 eV, HSE06 missed the measured gap by 0.3 eV on average, and was up to about 1 eV too narrow in ionic ones."}, "notes": ["The change that spin–orbit coupling makes to the gap is from HSE06 made self-consistent with it.", "Coordinates of k are in the reciprocal axes of the conventional cell.", "The remaining notes are on the crystal's structure and ground state.", "A crystal with this formula and space group has been made, but this one began from another, predicted structure, and needn't have the same arrangement of atoms."], "structure": {"cell": {"a": 5.21, "b": 13.784, "c": 5.105}, "sites": [["Te", "8c", 0.1869, 0.1276, 0.0755], ["O", "8c", 0.0171, 0.2076, 0.3325], ["O", "8c", 0.1375, 0.5476, 0.3272]], "relaxed_in": "r²SCAN+rVV10", "starting_structure": "a calculated one from the Alexandria database"}, "values": {"band_gap_eV": 3.8, "gap_type": "indirect", "valence_top_at": "Γ", "conduction_bottom_at": "zone-boundary point k = (0, 0.5, 0)", "least_direct_gap_eV": 3.87, "least_direct_gap_at": "Γ", "band_gap_with_spin_orbit_eV": 3.75, "least_direct_gap_with_spin_orbit_eV": 3.81}, "measured": ["Measured: optical gap 3.7 eV (optical absorption)."], "ground_state": {"method": "r²SCAN+rVV10", "program": "dft", "energy_above_hull_meV_per_atom": 9, "band_gap_eV": 3.05, "band_gap_with_spin_orbit_eV": 3.0, "magnetic_order": "none"}, "notes_on_the_results": {"notes": ["At their nearest, the two edges' k-points lie 0.23 Å⁻¹ apart.", "The remaining notes are on the crystal's structure and ground state.", "The crystal lies 9 meV per atom above another structure of this formula, a measured one (COD 1530871) in space group P4_32_12, whose strongest bonds, judged by their lengths, form a three-dimensional network."]}, "run_times": {"this_property": ["HSE06 single point with band energies, 2 runs (24 atoms, bands at 1 k-point): 21 s (12 k-points) and 29 s (18 k-points) on 16 vCPUs (AMD EPYC).", "HSE06+SOC single point with band energies (24 atoms, 12 k-points, bands at 1 k-point): 81 s on 32 vCPUs (AMD EPYC).", "Together these used 57 vCPU-minutes."]}}